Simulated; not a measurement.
{"formula": "SiICl2", "space_group": "C2/m", "property": "effective masses", "method": {"name": "r²SCAN+rVV10 without spin–orbit coupling or phonons, as the bare bands' conductivity masses, averaged over each edge's carriers at 300 K", "program": "The DFT code and BoltzTraP2 26.3.1", "known_error": "We have no test on crystals of molecules, whose masses depend strongly on the functional, and whose real carriers often hop as small polarons."}, "notes": ["A carrier's mass is the harmonic mean over directions.", "The distance to the next band is the least at one k-point, among the states within 0.1 eV of the edge.", "Spin–orbit coupling on its heavy atoms can change the masses markedly.", "Values are capped at 50 mₑ. A heavier mass is only rough, and the interpolation's noise can make it far too light.", "Coordinates of k are in the reciprocal axes of the conventional cell.", "The remaining notes are on the crystal's structure and ground state.", "In a crystal of molecules, the gap in r²SCAN+rVV10 was typically 35 to 45% narrower than by G₀W₀ in our tests.", "With spin–orbit coupling a gap in r²SCAN+rVV10 is usually too narrow, so it needn't be nearer the real one than the gap without."], "structure": {"cell": {"a": 6.806, "b": 11.114, "c": 7.665, "beta": 108.93}, "sites": [["Si", "4i", 0.0512, 0, 0.1606], ["I", "4i", 0.2571, 0, 0.7469], ["Cl", "8j", 0.2266, 0.1501, 0.2564]], "relaxed_in": "r²SCAN+rVV10", "starting_structure": "a calculated one, made by putting other elements into a structure from the Materials Project or the Crystallography Open Database and relaxing it with the learned potential PET-OMat"}, "values": {"electron_mass_mₑ": 2.4, "electron_masses_by_direction_mₑ": {"along [10−1]": 1.3, "along b": 2.9, "at 8° from [101]": 6.0}, "electron_density_of_states_mass_mₑ": 2.8, "effective_density_of_conduction_states_at_300_K_per_cm3": 1.2e+20, "conduction_bottom_at": "zone-boundary point k = (0, 1, 0.5)", "distance_to_the_next_conduction_band_eV": 0.41, "hole_mass_mₑ": 1.5, "hole_masses_by_direction_mₑ": {"at 2° from [101]": 0.7, "at 9° from [10−1]": 1.9, "along b": "over 50"}, "hole_density_of_states_mass_mₑ": 4.2, "effective_density_of_valence_states_at_300_K_per_cm3": 2.2e+20, "valence_top_at": "zone-boundary point k = (0.5, 0.5, −0.5)", "distance_to_the_next_valence_band_eV": 0.46}, "ground_state": {"method": "r²SCAN+rVV10", "program": "dft", "energy_above_hull_meV_per_atom": 42, "magnetic_order": "none"}, "notes_on_the_results": {"notes": ["Holes, whose edge lies at the zone-boundary point k = (0.5, 0.5, −0.5): 0.70 mₑ at 2° from [101], 1.95 at 9° from [10−1] and 230 along b, with a harmonic mean of 1.55. Their density-of-states mass, with all bands and valleys, is 4.21 mₑ. At the edge's own wavevector, the next band lies 0.62 eV lower. Among the states within 0.1 eV of the edge, that vertical distance falls to about 0.46 eV."]}, "run_times": {"this_property": ["r²SCAN+rVV10 single point with band energies, 5 runs (8 atoms, 32 k-points): from 4 s (bands at 63 k-points) to 19 s (bands at 320 k-points) on 16 vCPUs, summing to 55 s.", "BoltzTraP2, band interpolation and Boltzmann transport (8 atoms, 3 bands, 571 irreducible k-points): 6 s on 4 vCPUs (AMD EPYC).", "Together these used 15 vCPU-minutes."]}}